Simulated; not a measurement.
{"material": "amorphous Ta₂O₅", "defect": "Eu in place of Ta", "method": "These results are calculated by density functional theory, in the hybrid HSE06 unless a key names another functional. The film is modelled by 6 periodic cells, with no surface, which were chosen from 8 for a low energy and a wide gap. First the learned potential PET-MAD-S 1.6 quenched them from the melt at about 70 K/ps, with springs to keep hot anions from pairing. r²SCAN then aged each by keeping whichever of over 100 local disturbances lowered it, and r²SCAN+rVV10 relaxed it to zero stress. Plain r²SCAN then relaxed its atoms once more. Each site is a random Ta atom of a cell. The film only relaxes about the defect, and isn't melted or annealed with it, so an impurity that was there during growth may be bonded otherwise. Our plane-wave PAW DFT code relaxed each charge at fixed volume and spin, first in r²SCAN (500 eV) from distorted starts and from the neighbouring charges' structures, and then in HSE06 (450 eV) from the best of those, at Γ. Spin–orbit coupling and zero-point motion are left out. Charged cells have Kumagai and Oba's correction, and vertical levels that of Gake et al., both in our own code, with the film's dielectric constants from perturbation theory in r²SCAN, at Γ in one to three of its cells.", "known_error": "In our tests, mostly on vacancies, H and main-group guests in oxides and nitrides, a site's thermodynamic level in HSE06 moved by 0.05 eV in VASP at the same structures (root mean square), by 0.2 in a cell four times as large, and by 0.2 with 60% more starts, which moved a mean of six sites by 0.1. Most hardly moved, and a few by 1 eV or more. Those starts moved HSE06's vertical levels by 0.4 eV, and formation energies in both HSE06 and r²SCAN by 0.2, apart from two sites in Si₃N₄. Where we compared them, HSE06's gaps of such cells lay from about 1.5 eV under measured ones (SiO₂ and AlN) to about 1 over (Nb₂O₅), so whether a level near an edge is in a real film's gap isn't settled.", "check_against_measurements": "In HSE06, eleven vertical levels in amorphous oxides were 0.9 eV from measured absorption, photoemission and detrapping energies (root mean square), which misses our bar of 0.6, though an absorption also has the attraction that these leave out. The error in a change was 1.2 eV, against 2.1 for predicting none. HSE06's thermodynamic levels in two silicate glasses failed against redox potentials in melts: under 80% of pairs were in order, and changes were worse than predicting none. A melt compensates each charge and these cells don't, and the errors follow the defect's charge, by about 1 eV for each unit.", "warnings": ["Where a relaxed state has an unpaired hole on the film's anions, its spin was only tried parallel to the 4f shell's."], "definitions": "A level is the Fermi level at which two relaxed charges are equal in energy, whatever barrier lies between them. A vertical level keeps the atoms of its first charge, and has no attraction between electron and hole. Each method's edges are its own highest filled and lowest empty levels of the same cell with nothing added. They can be tail states, and they and the film's own traps can lie on the miscoordinated atoms that a fast quench leaves. U is the level at which a charge gains an electron less that at which it loses one. It is given only at sites where every carrier is on or beside the defect, and the spin on the Eu changes in both steps with no bond between anions made or broken, so its mean needn't be the difference of the mean levels. A carrier counts as spread if under about half of it lies in a sphere of 15 atoms' volume. So small a cell can't hold a shallow, hydrogen-like state. A state with no unpaired electron is spin-restricted. Each method has its own state of each charge, which is the lowest that it found, except that one with a spread carrier has to be 0.7 eV lower to count, and one with a carrier trapped elsewhere 0.5 eV. Charges that weren't tried can be lower, as the film itself can trap further carriers. A bond is any contact within 0.45 Å of the covalent radii's sum that no third atom bridges at over 80°. Formation energies have the Fermi level at the method's own valence edge, and exchange atoms with distorted bcc Eu and bcc Ta. They leave out what the glass itself gained, where undoing the defect shows a gain. If the Eu held all the change, its formal valence would be the charge plus 5. An atom's spin or share is that in its Voronoi cell.", "charges_tried": ["0", "−1", "−2", "−3"], "site": "6 of 6", "place_angstrom": [11.39, 1.3, 5.82], "bonds_of_the_Ta_that_was_there_in_r2scan": "O at 1.92, O at 1.94, O at 1.97, O at 2.05, O at 2.12, O at 2.13, O at 2.13 Å", "the_host_cells_atoms_by_number_of_bonds_in_r2scan": {"O": {"2": 54, "3": 21}, "Ta": {"4": 1, "5": 9, "6": 18, "7": 2}}, "structure_before_relaxing_made_from_the_r2scan_host": {"lattice_angstrom": [[11.771, -0.259, -0.158], [-0.258, 11.714, 0.072], [-0.147, 0.063, 10.835]], "positions_angstrom": {"O1": [6.88, 5.65, 2.78], "O2": [3.8, 0.93, 8.19], "O3": [10.75, 1.14, 3.87], "O4": [6.19, 8.53, 7.12], "O5": [8.62, 11.17, 3.33], "O6": [0.07, 5.25, 7.31], "O7": [11.25, 5.93, 4.68], "O8": [5.7, 2.17, 9.89], "O9": [7.59, 6.25, 7.73], "O10": [4.79, 5.9, 7.98], "O11": [0.36, 3.97, 9.86], "O12": [8.88, 4.71, 0.42], "O13": [8.34, 9.63, 6.53], "O14": [4.68, 4.22, 3.54], "O15": [10.03, 8.7, 3.91], "O16": [6.92, 3.32, 1.42], "O17": [3.72, 3.0, 0.75], "O18": [0.02, 7.33, 10.18], "O19": [7.99, 8.76, 2.0], "O20": [2.47, 4.02, 6.28], "O21": [2.38, 10.32, 9.46], "O22": [5.54, 10.63, 3.24], "O23": [1.29, 1.76, 7.26], "O24": [2.24, 11.01, 6.67], "O25": [1.93, 5.25, 3.95], "O26": [4.18, 1.75, 5.39], "O27": [5.2, 10.63, 8.81], "O28": [0.22, 9.36, 5.98], "O29": [8.71, 3.28, 3.51], "O30": [5.91, 9.42, 0.52], "O31": [2.63, 3.12, 8.89], "O32": [11.24, 0.87, 9.79], "O33": [4.19, 6.58, 5.5], "O34": [7.0, 7.18, 4.82], "O35": [10.67, 11.43, 1.7], "O36": [6.95, 1.12, 4.34], "O37": [3.32, 9.97, 1.47], "O38": [2.08, 2.46, 3.25], "O39": [4.24, 0.28, 0.14], "O40": [1.94, 1.11, 10.06], "O41": [7.75, 3.27, 7.35], "O42": [1.88, 0.48, 1.67], "O43": [-0.07, 3.37, 5.35], "O44": [5.27, 11.01, 6.23], "O45": [9.28, 1.61, 5.73], "O46": [8.77, 1.92, 9.84], "O47": [9.37, 9.86, 0.3], "O48": [9.12, 7.62, 10.1], "O49": [10.74, 8.2, 1.55], "O50": [4.25, 6.86, 3.08], "O51": [7.81, 0.35, 7.66], "O52": [9.7, 5.87, 2.59], "O53": [6.9, 6.97, 10.6], "O54": [10.74, 9.3, 8.57], "O55": [1.86, 6.74, 6.01], "O56": [1.03, 7.52, 3.08], "O57": [8.87, 1.57, 1.63], "O58": [0.51, 10.06, 0.28], "O59": [6.21, 4.84, 5.71], "O60": [0.43, 10.75, 3.52], "O61": [9.99, 5.4, 8.98], "O62": [2.64, 8.86, 4.65], "O63": [4.86, 3.24, 7.58], "O64": [4.79, 1.31, 2.74], "O65": [1.16, 0.84, 4.98], "O66": [9.68, 7.58, 6.49], "O67": [11.65, 2.16, 1.5], "O68": [6.76, 0.35, 0.83], "O69": [10.55, 11.29, 6.5], "O70": [6.91, 4.48, 9.39], "O71": [3.49, 8.67, 7.61], "O72": [2.02, 6.32, 8.67], "O73": [3.15, 11.3, 4.21], "O74": [10.78, 2.15, 7.67], "O75": [7.52, 9.66, 9.23], "Ta76": [7.51, 8.73, 10.9], "Ta77": [8.28, 4.61, 2.24], "Ta78": [7.33, 2.0, 0.21], "Ta79": [5.55, 5.86, 4.2], "Ta80": [9.51, 9.79, 2.37], "Ta81": [8.82, 1.89, 7.7], "Ta82": [6.67, 10.31, 7.66], "Ta83": [0.74, 2.27, 9.05], "Ta84": [7.74, 7.66, 6.42], "Ta85": [3.79, 2.84, 2.63], "Ta86": [1.61, 10.39, 4.97], "Ta87": [8.26, 5.8, 9.72], "Ta88": [5.14, 0.19, 4.53], "Ta89": [2.67, 7.04, 4.08], "Ta90": [10.46, 1.18, 0.57], "Ta91": [0.7, 1.01, 3.05], "Ta92": [3.27, 2.45, 6.86], "Ta93": [0.82, 4.99, 5.5], "Ta94": [3.26, 6.86, 7.36], "Ta95": [0.15, 5.69, 9.08], "Ta96": [8.71, 1.35, 3.82], "Ta97": [3.45, 10.6, 8.03], "Ta98": [10.39, 9.36, 6.75], "Ta99": [3.81, 2.0, 9.96], "Ta100": [5.1, 10.8, 1.44], "Ta101": [10.8, 8.6, 10.43], "Ta102": [10.94, 7.14, 3.25], "Ta103": [6.14, 4.61, 7.6], "Ta104": [2.13, 10.98, 0.42], "Eu105": [11.39, 1.3, 5.82]}}, "gap_in_hse06_ev": 4.88, "gap_in_r2scan_ev": 3.79, "levels": [{"charges": "0/−1", "above_valence_edge_in_hse06_ev": 1.69, "below_conduction_edge_in_hse06_ev": 3.19, "above_valence_edge_in_r2scan_ev": 0.73, "notes_on_hse06": ["Here the spin changes on the atoms beside the Eu, and hardly on the Eu itself."]}, {"charges": "−1/−2", "above_valence_edge_in_hse06_ev": 1.47, "below_conduction_edge_in_hse06_ev": 3.41, "above_valence_edge_in_r2scan_ev": 0.76, "notes_on_hse06": ["Here the spin changes on the atoms beside the Eu, and hardly on the Eu itself."]}, {"charges": "−2/−3", "above_valence_edge_in_hse06_ev": 3.86, "below_conduction_edge_in_hse06_ev": 1.02, "above_valence_edge_in_r2scan_ev": 2.64}, {"charges": "0/−2", "above_valence_edge_in_hse06_ev": 1.58, "below_conduction_edge_in_hse06_ev": 3.3, "above_valence_edge_in_r2scan_ev": 0.74}], "vertical_levels": [{"from_charge": "0", "to_charge": "−1", "above_valence_edge_in_hse06_ev": 4.49, "below_conduction_edge_in_hse06_ev": 0.39}, {"from_charge": "−1", "to_charge": "−2", "above_valence_edge_in_hse06_ev": 3.07, "below_conduction_edge_in_hse06_ev": 1.81}, {"from_charge": "−2", "to_charge": "−3", "above_valence_edge_in_hse06_ev": 4.74, "below_conduction_edge_in_hse06_ev": 0.14}, {"from_charge": "−3", "to_charge": "−2", "above_valence_edge_in_hse06_ev": 2.95, "below_conduction_edge_in_hse06_ev": 1.93}], "states_in_hse06": [{"charge": "0", "unpaired_electrons": 6, "carriers": "on or beside the defect", "lowest_of_the_charges_tried_at_fermi_levels": "below 1.58 eV", "formation_energy_in_r2scan_ev": 3.89, "bonds_of_the_added_Eu": "O at 2.27, O at 2.28, O at 2.31, O at 2.35, O at 2.36, O at 2.43, O at 2.44, O at 2.47, O at 3.06 Å", "new_bonds_between_anions": ["O3–O43 at 1.44 Å"], "atoms_with_most_spin": [{"atom": "Eu105", "spin": 6.0}], "other_minima": [{"uncorrected_energy_over_this_in_hse06_ev": 0.26, "unpaired_electrons": 6}, {"uncorrected_energy_over_this_in_hse06_ev": 0.51, "unpaired_electrons": 6, "carriers": "some trapped elsewhere in the film"}, {"uncorrected_energy_over_this_in_hse06_ev": 0.51, "unpaired_electrons": 8, "carriers": "some trapped elsewhere in the film"}], "unpaired_electrons_tried_in_either_method": [6, 8], "starts": {"HSE06": 4, "r²SCAN": 37}, "largest_force_ev_per_angstrom": 0.024, "relaxed_positions_of_atoms_that_moved_over_0.15_angstrom": {"O1": [7.0, 5.88, 2.95], "O3": [11.06, 2.2, 3.7], "O4": [6.38, 8.49, 7.84], "O5": [9.25, 11.47, 3.79], "O6": [-0.15, 5.11, 7.02], "O7": [11.34, 5.57, 4.19], "O9": [7.81, 6.21, 7.78], "O11": [0.49, 4.0, 9.74], "O12": [8.39, 4.14, 0.34], "O13": [8.07, 9.81, 6.81], "O14": [4.88, 4.47, 3.59], "O15": [10.1, 8.1, 3.21], "O16": [6.41, 3.24, 1.61], "O17": [3.95, 3.1, 0.55], "O18": [0.01, 7.44, 9.19], "O19": [8.07, 9.41, 2.23], "O20": [2.31, 3.83, 6.14], "O21": [2.32, 10.5, 9.38], "O22": [5.4, 10.61, 3.11], "O24": [2.08, 10.84, 6.55], "O25": [2.16, 5.29, 3.91], "O26": [4.04, 1.53, 5.44], "O27": [5.04, 10.55, 8.99], "O28": [-0.38, 10.58, 5.96], "O29": [8.21, 3.34, 3.64], "O30": [6.05, 9.21, 0.63], "O34": [6.86, 7.55, 5.07], "O35": [10.36, 11.52, 1.45], "O36": [6.89, 0.83, 4.37], "O37": [3.33, 9.94, 1.29], "O38": [2.54, 2.93, 2.82], "O41": [7.77, 3.27, 7.57], "O42": [1.67, 0.46, 1.73], "O43": [0.28, 3.12, 4.66], "O44": [4.87, 10.85, 6.27], "O45": [9.12, 1.78, 5.69], "O47": [9.86, 9.22, 0.73], "O48": [9.02, 7.75, 9.73], "O49": [11.16, 6.88, 0.72], "O50": [4.33, 7.15, 3.14], "O51": [7.48, 0.47, 7.85], "O52": [9.72, 5.32, 2.3], "O53": [7.56, 6.83, 11.38], "O54": [10.78, 9.59, 8.72], "O56": [1.18, 7.37, 2.8], "O57": [8.81, 1.74, 1.74], "O58": [0.65, 9.72, 0.33], "O59": [6.32, 5.1, 5.76], "O60": [-0.05, 10.25, 3.42], "O61": [9.97, 5.2, 9.25], "O62": [2.11, 8.82, 4.72], "O63": [4.91, 3.28, 7.38], "O64": [4.81, 1.43, 2.95], "O65": [1.18, 0.76, 4.39], "O66": [9.62, 8.01, 6.52], "O67": [11.68, 2.39, 1.26], "O69": [9.71, 11.69, 7.35], "O70": [6.66, 4.92, 9.42], "O72": [2.0, 6.01, 8.47], "O73": [3.04, 11.1, 4.06], "O74": [10.74, 2.3, 7.82], "O75": [7.73, 10.06, 9.83], "Ta76": [7.8, 8.73, 11.32], "Ta77": [8.06, 4.56, 2.22], "Ta79": [5.64, 6.16, 4.28], "Ta80": [9.91, 10.02, 2.62], "Ta82": [6.74, 10.35, 8.3], "Ta84": [7.72, 7.79, 6.69], "Ta85": [4.45, 3.09, 2.4], "Ta86": [1.35, 10.51, 4.77], "Ta88": [4.96, 0.04, 4.55], "Ta90": [10.36, 1.36, 0.48], "Ta91": [1.07, 1.84, 2.82], "Ta93": [0.92, 5.0, 5.34], "Ta95": [0.09, 5.59, 8.77], "Ta96": [8.5, 1.45, 3.92], "Ta97": [3.4, 10.57, 7.86], "Ta98": [10.08, 9.84, 7.05], "Ta100": [5.15, 10.67, 1.31], "Ta101": [10.93, 8.35, 10.24], "Ta102": [11.09, 6.68, 2.62], "Eu105": [11.35, 1.02, 5.8]}}, {"charge": "−1", "unpaired_electrons": 7, "carriers": "on or beside the defect", "formation_energy_in_r2scan_ev": 4.62, "correction_included_in_hse06_ev": -0.05, "bonds_of_the_added_Eu": "O at 2.27, O at 2.32, O at 2.32, O at 2.34, O at 2.37, O at 2.45, O at 2.46, O at 2.46 Å", "atoms_with_most_spin": [{"atom": "Eu105", "spin": 5.99}, {"atom": "O3", "spin": 0.67, "from_the_added_atom_angstrom": 2.3, "bonds": "Ta at 2.09, Eu at 2.34, Ta at 2.35 Å"}, {"atom": "O5", "spin": 0.29, "from_the_added_atom_angstrom": 3.4, "bonds": "Ta at 1.95, Ta at 2.05 Å"}], "other_minima": [{"uncorrected_energy_over_this_in_hse06_ev": 0.2, "unpaired_electrons": 7, "carriers": "some trapped elsewhere in the film"}], "unpaired_electrons_tried_in_either_method": [7], "starts": {"HSE06": 3, "r²SCAN": 21}, "largest_force_ev_per_angstrom": 0.04, "relaxed_positions_of_atoms_that_moved_over_0.15_angstrom": {"O1": [7.03, 5.84, 2.91], "O3": [10.62, 1.28, 3.61], "O4": [6.33, 8.49, 7.7], "O5": [9.04, 11.25, 3.74], "O6": [-0.05, 5.03, 6.97], "O7": [11.44, 5.66, 4.22], "O9": [7.82, 6.22, 7.74], "O11": [0.51, 4.06, 9.76], "O12": [8.42, 4.17, 0.32], "O13": [8.08, 9.83, 6.78], "O14": [4.9, 4.46, 3.58], "O15": [10.16, 8.07, 3.15], "O16": [6.42, 3.23, 1.6], "O17": [3.97, 3.1, 0.58], "O18": [-0.02, 7.45, 9.1], "O19": [8.05, 9.31, 2.17], "O21": [2.26, 10.51, 9.44], "O22": [5.4, 10.59, 3.14], "O24": [2.09, 10.8, 6.58], "O25": [2.22, 5.28, 3.87], "O26": [4.08, 1.51, 5.49], "O27": [5.0, 10.5, 9.03], "O28": [-0.37, 10.65, 5.98], "O29": [8.27, 3.31, 3.65], "O30": [6.0, 9.2, 0.63], "O32": [11.27, 1.02, 9.92], "O33": [4.21, 6.78, 5.49], "O34": [6.95, 7.52, 5.0], "O35": [10.22, 11.46, 1.36], "O36": [6.91, 0.79, 4.41], "O38": [2.55, 2.89, 2.81], "O41": [7.8, 3.28, 7.59], "O42": [1.57, 0.48, 1.8], "O43": [0.4, 3.19, 4.52], "O44": [4.99, 10.85, 6.36], "O45": [9.1, 1.78, 5.73], "O46": [8.72, 1.81, 9.96], "O47": [9.83, 9.17, 0.66], "O48": [9.03, 7.72, 9.67], "O49": [11.2, 6.85, 0.67], "O50": [4.35, 7.14, 3.12], "O51": [7.47, 0.48, 7.86], "O52": [9.77, 5.28, 2.32], "O53": [7.53, 6.84, 11.31], "O54": [10.78, 9.62, 8.72], "O55": [1.86, 6.62, 5.91], "O56": [1.25, 7.33, 2.72], "O57": [8.73, 1.75, 1.72], "O58": [0.62, 9.73, 0.35], "O59": [6.33, 5.1, 5.73], "O60": [-0.1, 10.34, 3.44], "O61": [9.98, 5.19, 9.17], "O62": [2.03, 8.81, 4.67], "O63": [4.98, 3.23, 7.41], "O64": [4.84, 1.42, 3.0], "O65": [1.3, 0.8, 4.49], "O66": [9.65, 8.05, 6.51], "O67": [11.58, 2.43, 1.45], "O69": [9.72, 11.73, 7.37], "O70": [6.67, 4.92, 9.4], "O71": [3.37, 8.59, 7.72], "O72": [2.01, 6.02, 8.48], "O73": [3.09, 11.07, 4.14], "O74": [10.75, 2.33, 7.86], "O75": [7.63, 9.99, 9.71], "Ta76": [7.76, 8.72, 11.23], "Ta77": [8.11, 4.52, 2.21], "Ta79": [5.67, 6.17, 4.25], "Ta80": [9.9, 9.96, 2.56], "Ta82": [6.64, 10.36, 8.18], "Ta84": [7.75, 7.81, 6.64], "Ta85": [4.46, 3.07, 2.43], "Ta86": [1.36, 10.54, 4.79], "Ta88": [5.02, 0.02, 4.62], "Ta90": [10.33, 1.38, 0.55], "Ta91": [1.02, 1.9, 2.96], "Ta93": [0.97, 4.86, 5.24], "Ta95": [0.1, 5.59, 8.7], "Ta96": [8.56, 1.43, 3.93], "Ta98": [10.08, 9.89, 7.05], "Ta100": [5.11, 10.65, 1.34], "Ta101": [10.94, 8.33, 10.21], "Ta102": [11.16, 6.65, 2.59], "Eu105": [11.37, 1.12, 5.82]}}, {"charge": "−2", "unpaired_electrons": 6, "carriers": "on or beside the defect", "lowest_of_the_charges_tried_at_fermi_levels": "above 1.58 eV and below 3.86 eV", "formation_energy_in_r2scan_ev": 5.38, "correction_included_in_hse06_ev": 0.0, "bonds_of_the_added_Eu": "O at 2.29, O at 2.31, O at 2.31, O at 2.34, O at 2.35, O at 2.44, O at 2.47, O at 2.48 Å", "atoms_with_most_spin": [{"atom": "Eu105", "spin": 6.0}], "unpaired_electrons_tried_in_either_method": [6], "starts": {"HSE06": 2, "r²SCAN": 20}, "largest_force_ev_per_angstrom": 0.023, "relaxed_positions_of_atoms_that_moved_over_0.15_angstrom": {"O1": [7.03, 5.8, 2.91], "O3": [10.68, 1.39, 3.59], "O4": [6.28, 8.49, 7.62], "O5": [8.93, 11.09, 3.76], "O6": [-0.04, 5.07, 6.99], "O7": [11.45, 5.64, 4.22], "O9": [7.79, 6.22, 7.74], "O11": [0.51, 4.05, 9.76], "O12": [8.44, 4.17, 0.33], "O13": [8.08, 9.82, 6.76], "O14": [4.87, 4.46, 3.56], "O15": [10.13, 8.04, 3.17], "O16": [6.43, 3.22, 1.6], "O17": [3.96, 3.11, 0.58], "O18": [-0.01, 7.46, 9.13], "O19": [8.0, 9.24, 2.11], "O21": [2.19, 10.52, 9.47], "O22": [5.39, 10.58, 3.14], "O24": [2.08, 10.79, 6.59], "O25": [2.26, 5.3, 3.89], "O26": [4.11, 1.55, 5.5], "O27": [4.96, 10.5, 9.01], "O28": [-0.36, 10.64, 5.99], "O29": [8.32, 3.27, 3.64], "O30": [5.94, 9.22, 0.6], "O33": [4.22, 6.78, 5.49], "O34": [6.97, 7.48, 4.99], "O35": [10.18, 11.44, 1.37], "O36": [6.95, 0.8, 4.33], "O38": [2.45, 2.89, 2.79], "O39": [4.12, 0.29, 0.25], "O40": [1.91, 1.22, 10.2], "O41": [7.81, 3.28, 7.54], "O42": [1.48, 0.49, 1.83], "O43": [0.55, 3.22, 4.63], "O44": [5.1, 10.89, 6.34], "O45": [9.11, 1.73, 5.71], "O46": [8.7, 1.79, 9.94], "O47": [9.78, 9.17, 0.63], "O48": [9.03, 7.7, 9.67], "O49": [11.21, 6.86, 0.68], "O50": [4.37, 7.15, 3.11], "O51": [7.46, 0.48, 7.84], "O52": [9.77, 5.28, 2.31], "O53": [7.43, 6.84, 11.23], "O54": [10.77, 9.6, 8.71], "O56": [1.24, 7.33, 2.73], "O57": [8.72, 1.71, 1.71], "O58": [0.58, 9.76, 0.38], "O59": [6.31, 5.06, 5.71], "O60": [-0.12, 10.32, 3.46], "O61": [9.99, 5.19, 9.18], "O62": [2.06, 8.84, 4.64], "O63": [4.98, 3.21, 7.46], "O64": [4.79, 1.42, 2.98], "O65": [1.29, 0.8, 4.49], "O66": [9.65, 8.04, 6.51], "O67": [11.54, 2.42, 1.35], "O69": [9.72, 11.72, 7.37], "O70": [6.68, 4.85, 9.4], "O71": [3.36, 8.59, 7.75], "O72": [2.02, 6.04, 8.49], "O73": [3.12, 11.1, 4.19], "O74": [10.74, 2.34, 7.85], "O75": [7.56, 9.97, 9.63], "Ta76": [7.71, 8.72, 11.17], "Ta77": [8.11, 4.47, 2.23], "Ta79": [5.66, 6.14, 4.24], "Ta80": [9.84, 9.94, 2.6], "Ta82": [6.57, 10.37, 8.09], "Ta84": [7.74, 7.8, 6.63], "Ta85": [4.32, 3.06, 2.44], "Ta86": [1.36, 10.56, 4.78], "Ta88": [5.07, 0.06, 4.61], "Ta90": [10.3, 1.33, 0.49], "Ta91": [0.84, 1.93, 3.01], "Ta93": [1.01, 4.9, 5.29], "Ta95": [0.1, 5.61, 8.73], "Ta97": [3.27, 10.56, 8.01], "Ta98": [10.08, 9.88, 7.05], "Ta100": [5.07, 10.65, 1.35], "Ta101": [10.92, 8.35, 10.23], "Ta102": [11.14, 6.64, 2.6], "Ta104": [1.94, 11.07, 0.52], "Eu105": [11.37, 1.13, 5.78]}}, {"charge": "−3", "unpaired_electrons": 7, "carriers": "on or beside the defect", "lowest_of_the_charges_tried_at_fermi_levels": "above 3.86 eV", "formation_energy_in_r2scan_ev": 8.01, "correction_included_in_hse06_ev": 0.19, "bonds_of_the_added_Eu": "O at 2.33, O at 2.38, O at 2.42, O at 2.43, O at 2.43, O at 2.55, O at 2.57, O at 2.57 Å", "atoms_with_most_spin": [{"atom": "Eu105", "spin": 6.79}], "unpaired_electrons_tried_in_either_method": [7], "starts": {"HSE06": 1, "r²SCAN": 14}, "largest_force_ev_per_angstrom": 0.019, "relaxed_positions_of_atoms_that_moved_over_0.15_angstrom": {"O1": [7.04, 5.8, 2.89], "O3": [10.67, 1.44, 3.49], "O4": [6.26, 8.5, 7.59], "O5": [8.96, 11.1, 3.79], "O6": [-0.03, 5.05, 6.98], "O7": [11.46, 5.7, 4.25], "O9": [7.78, 6.22, 7.73], "O11": [0.53, 4.08, 9.77], "O12": [8.48, 4.24, 0.32], "O13": [8.06, 9.82, 6.72], "O14": [4.87, 4.47, 3.55], "O15": [10.09, 8.05, 3.16], "O16": [6.46, 3.23, 1.58], "O17": [3.98, 3.13, 0.57], "O18": [0.02, 7.45, 9.15], "O19": [7.98, 9.33, 2.07], "O21": [2.15, 10.54, 9.46], "O22": [5.39, 10.57, 3.13], "O23": [1.42, 1.78, 7.37], "O24": [2.09, 10.84, 6.59], "O25": [2.27, 5.34, 3.87], "O26": [4.12, 1.54, 5.51], "O27": [4.94, 10.49, 8.99], "O28": [-0.35, 10.55, 6.01], "O29": [8.32, 3.27, 3.64], "O30": [5.92, 9.21, 0.57], "O33": [4.23, 6.8, 5.47], "O34": [6.98, 7.48, 4.96], "O35": [10.16, 11.42, 1.36], "O36": [6.95, 0.8, 4.27], "O38": [2.45, 2.91, 2.75], "O39": [4.12, 0.29, 0.25], "O40": [1.92, 1.24, 10.2], "O41": [7.81, 3.3, 7.56], "O42": [1.46, 0.49, 1.81], "O43": [0.55, 3.29, 4.51], "O44": [5.15, 10.89, 6.33], "O45": [9.04, 1.75, 5.71], "O46": [8.69, 1.79, 9.96], "O47": [9.78, 9.15, 0.63], "O48": [9.04, 7.7, 9.66], "O49": [11.19, 6.85, 0.69], "O50": [4.37, 7.17, 3.1], "O51": [7.43, 0.5, 7.85], "O52": [9.78, 5.28, 2.35], "O53": [7.4, 6.88, 11.2], "O54": [10.79, 9.59, 8.72], "O56": [1.23, 7.36, 2.74], "O57": [8.72, 1.73, 1.69], "O58": [0.58, 9.75, 0.39], "O59": [6.31, 5.07, 5.71], "O60": [-0.12, 10.31, 3.46], "O61": [9.99, 5.22, 9.14], "O62": [2.07, 8.86, 4.65], "O63": [4.99, 3.23, 7.45], "O64": [4.79, 1.43, 2.98], "O65": [1.32, 0.79, 4.42], "O66": [9.63, 8.03, 6.55], "O67": [11.56, 2.43, 1.27], "O69": [9.66, 11.69, 7.45], "O70": [6.67, 4.88, 9.4], "O71": [3.34, 8.61, 7.74], "O72": [2.03, 6.04, 8.46], "O73": [3.13, 11.09, 4.2], "O74": [10.72, 2.36, 7.93], "O75": [7.54, 9.97, 9.59], "Ta76": [7.72, 8.75, 11.12], "Ta77": [8.12, 4.46, 2.23], "Ta79": [5.66, 6.14, 4.23], "Ta80": [9.82, 9.95, 2.6], "Ta82": [6.54, 10.4, 8.03], "Ta84": [7.72, 7.8, 6.61], "Ta85": [4.3, 3.07, 2.44], "Ta86": [1.33, 10.57, 4.78], "Ta88": [5.07, 0.06, 4.59], "Ta89": [2.69, 7.17, 4.0], "Ta90": [10.31, 1.32, 0.47], "Ta91": [0.79, 1.96, 3.01], "Ta93": [1.02, 4.92, 5.27], "Ta95": [0.1, 5.61, 8.72], "Ta97": [3.24, 10.57, 8.03], "Ta98": [10.06, 9.89, 7.06], "Ta100": [5.05, 10.63, 1.34], "Ta101": [10.93, 8.35, 10.24], "Ta102": [11.13, 6.65, 2.61], "Ta104": [1.92, 11.08, 0.53], "Eu105": [11.37, 1.13, 5.8]}}]}